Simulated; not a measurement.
{"formula": "Sc2C", "space_group": "Fd-3m", "property": "Bader charges", "method": {"name": "r²SCAN, with Bader's analysis of the density", "program": "our DFT code", "known_error": "In our tests on over 100 crystals, our DFT code's and VASP's mean charges of an element differed by 0.01 e in the median, and by about 0.3 e at most, in perchlorates, where our DFT code's match a calculation with all the electrons."}, "notes": ["A Bader charge is not an oxidation state: in a salt it's usually smaller, and in an alloy it also counts how the atoms share the space.", "Our own script averages the atoms' charges, and gives any maximum of the density on a bond between two like atoms of a non-metal or metalloid to those atoms.", "Electrons between the atoms, as in an electride, count as an atom's unless the density has a maximum there."], "values": {"mean_charges_e": {"Sc": 1.46, "C": -2.31}, "mean_basin_volumes_Å3": {"Sc": 13.6, "C": 18.9}, "electrons_outside_the_atoms_per_formula_unit": 0.62}, "structure": {"origin_choice": 2, "cell": {"a": 9.466}, "sites": [["Sc", "32e", 0.2414, 0.2414, 0.2414], ["C", "16c", 0, 0, 0]], "relaxed_in": "r²SCAN", "starting_structure": "a calculated one from the Alexandria database"}, "ground_state": {"method": "r²SCAN", "program": "our DFT code", "energy_above_hull_meV_per_atom": 0, "magnetic_order": "none"}, "notes_on_the_results": {"notes": ["The density has maxima away from the nuclei, whose 0.62 electrons per formula unit belong to no atom.", "The basins leave out 13% of the cell, where the density is under 0.001 electrons per bohr³ or belongs to no atom."]}, "run_times": {"this_property": ["Our DFT code, r²SCAN single point with Bader charges (12 atoms, 432 k-points): 15 s on 4 vCPUs (AMD EPYC)."]}}